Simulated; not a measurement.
{"formula": "ZrFeP", "space_group": "Pnma", "property": "magnetic moments under pressure", "method": {"name": "r²SCAN, from cells of slightly less and more volume with the shape and atoms relaxed, at 0 K", "program": "dft", "known_error": "In our tests of r²SCAN on three strongly magnetic metals, the net moment's fall with pressure was within 12% of the measured one in two of them, but three times too small in YFe₂, and in 29 crystals whose d ln m/d ln V was 1 or more, another meta-GGA found no magnetic order in half, and typically differed by a factor of two in the rest."}, "notes": ["The remaining notes are on the crystal's structure and ground state.", "r²SCAN puts the magnetic metals Cr, Fe and Co too low in energy beside many of their compounds, so one that has been made can seem unstable, most of all where that element is among its competing phases.", "r²SCAN can give a metal moments that are too large, or that the real one lacks, and can choose the wrong order."], "structure": {"cell": {"a": 6.412, "b": 3.598, "c": 7.571}, "sites": [["Zr", "4c", 0.0304, 0.25, 0.173], ["Fe", "4c", 0.1326, 0.25, 0.5625], ["P", "4c", 0.2699, 0.25, 0.8754]], "relaxed_in": "r²SCAN", "starting_structure": "a calculated one from the Materials Project"}, "values": {"log_moment_slope_with_log_volume": 1.68, "hydrostatic_bulk_modulus_GPa": 156}, "ground_state": {"method": "r²SCAN", "program": "dft", "energy_above_hull_meV_per_atom": 22, "magnetic_order": "antiferromagnetic"}, "notes_on_the_results": {"notes": ["With 2% less and more volume (steps of 0.02 in ln V), and the shape and atoms relaxed, in the same magnetic order, the pressure changes by +3.26 and −2.98 GPa, which is a bulk modulus of 156 GPa. Each 1% of volume changes a by 0.28%, b by 0.26% and c by 0.45%.", "The integral of the spin density's size, which is 0.91 μB per atom, changes by −3.43% when squeezed and by +3.30% when stretched, so d ln m/d ln V is 1.68."]}, "run_times": {"this_property": ["r²SCAN relaxation in a fixed cell, 6 runs (12 atoms, 500 k-points, spin-polarised): from 32 s (2 steps) to 54 s (4 steps) on 16 vCPUs (AMD EPYC), summing to 4.1 min."]}}